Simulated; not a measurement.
{"formula": "WS2", "space_group": "P6_3/mmc", "property": "a dopant's or impurity's charge states, levels and formation energy", "of": {"defect": "interstitial Al"}, "series": ["Guests between the atoms in WS2 (P6_3/mmc)", "Al between the atoms in different crystals"], "results": {"r²SCAN+rVV10": {"method": {"name": "r²SCAN+rVV10 supercell at one k-point, searched from several starting structures in PBEsol, corrected for its size, and set against HSE06's band edges, with the energies of the states that are stable or nearly so from a larger supercell of 114 atoms at four k-points", "program": "VASP 6.6.1 for the supercells and the alignment of the band edges, and our DFT code for the host's permittivities, gap in HSE06 and competing phases, with our own scripts for the search, the relaxations and the size correction", "known_error": "As it's run here, against 10 measured levels of interstitials (all in Si or Ge), this method was 0.08 eV off on average, or 7% of the gap (18% at worst), where guessing mid-gap is 27% off. Any that it didn't find in the gap (2) count as at its edge. That passed our mark. The tests of the method as it's run here weren't blind: the calculation, and our rules for which values count, were refined after results on those cases had been seen, though nothing was fitted to them. Formation energies were checked only for 8 interstitial 3d metals in Si, and were 0.43 eV (16%) from measured ones on average, and mostly too low.", "formation_energies": "They are VASP's, all raised by 0.01 eV, which is our DFT code's difference from it on single points at a charge of +1, each with its own elements. That is because VASP's PAW files here are lighter."}, "values": {"host_band_gap_in_HSE06_eV": 1.58, "stable_charges": [2, 1, 0], "further_charges_may_be_stable": true, "transition_levels": [{"charges": "+2/+1", "above_valence_band_eV": 0.35, "below_conduction_band_eV": 1.23}, {"charges": "+1/0", "rests_on": "a hydrogen-like model with r²SCAN's band mass", "above_valence_band_eV": 1.5, "below_conduction_band_eV": 0.08, "kind": "shallow donor"}], "formation_energy_with_fermi_level_at_valence_band_top_eV": {"+3": 2.12, "+2": 2.06, "+1": 2.41, "0": 3.92}, "formation_energy_with_fermi_level_in_mid_gap_eV": 3.2, "growth_for_these_energies": {"favours_the_defect": "most", "chemical_potentials_from_elements_at_0_K_eV": {"Al": -1.09}, "in_equilibrium_with": ["elemental W", "solid Al₂S₃ from the Materials Project"]}, "unpaired_electrons": {"+2": 1, "+1": 0}, "capture_of_a_carrier": {"check_of_the_relaxation_energy": {"method": "r²SCAN+rVV10 in VASP, on its own structures, corrected for each cell's size", "in_the_first_supercell_at_one_k_point_eV": 0.02, "in_114_atoms_with_four_k_points_eV": 0.03}, "charge_before": 2, "captures": "electron", "zero_phonon_line_eV": 1.23, "relaxation_energy_eV": 0.02, "mean_phonon_energy_meV": null, "huang_rhys_factor": null, "classical_barrier_to_nonradiative_capture_eV": null, "emission_peak_if_radiative_eV": 1.21, "emission_width_at_300_K_eV": 0.08}}, "bader_charges": {"method": "Bader's partition of r²SCAN+rVV10's density in our DFT code, on VASP's structures and spins, in units of e. They are usually much smaller than formal charges.", "by_the_cell's_charge": {"+2": {"guest": 2.19, "nearest_neighbours": [{"element": "S", "count": 6, "mean_charge": -0.97, "in_the_perfect_crystal": -0.73}]}, "+1": {"guest": 2.0, "nearest_neighbours": [{"element": "S", "count": 6, "mean_charge": -0.97, "in_the_perfect_crystal": -0.73}]}}}, "second_code": {"method": "Our DFT code repeated the stable states in r²SCAN+rVV10 as single points on VASP's structures and spins, with its own PAW files and its own energies of the elements. It then searched each for a lower electronic state, with the spin free and the atoms held. The structures, the band edges, any change in a larger supercell and any hydrogen-like estimate are taken from the first calculation, so those aren't checked.", "levels_above_valence_band": {"(+2/+1)": {"VASP_eV": 0.35, "dft_eV": 0.34, "difference_as_percent_of_the_gap": -0.3}}, "formation_energy_from_the_elements_in_mid_gap": {"VASP_eV": 2.1, "dft_eV": 2.11, "difference_as_percent": 0.3}, "search_by_charge": {"+2": "It found no state more than 0.05 eV lower.", "+1": "It found no state more than 0.05 eV lower."}}, "g0w0": {"method": "Our DFT code ran G₀W₀ from r²SCAN, without spin–orbit coupling, on the host's own cell, with a k-mesh of 5×5×2, and on the defect's closed shells, with the supercell's 54 sites and one k-point. A closed shell's quasiparticle gives the level with the atoms held, and our own code corrects that for the cell's size, taking its charge as a point. It also adds the change that treating the layers as dielectric slabs makes to r²SCAN+rVV10's level in that cell. VASP's energy of the relaxation that follows is added where an electron leaves, and subtracted where one arrives. A level that takes several electrons at once is the mean of its steps. These levels weren't converged in the cell's size or checked against measurements, and a d or f level can depend strongly on the functional from which G₀W₀ starts.", "host's_gap_eV": 1.58, "levels": {"(+2/+1)": {"r²SCAN+rVV10's_level_as_percent_of_HSE06's_gap": 22, "G₀W₀'s_level_above_its_valence_band_eV": 0.14, "as_percent_of_its_gap": 9, "steps": [{"from_charge": 1, "to_charge": 2, "G₀W₀'s_level_with_the_atoms_held_eV": 0.15, "r²SCAN+rVV10's_relaxation_energy_eV": 0.05, "change_in_a_larger_supercell_eV": -0.06}]}}}}, "HSE06": {"method": {"name": "HSE06 supercell at one k-point, with the atoms relaxed from where r²SCAN+rVV10 left them after a search in PBEsol, and corrected for its size, with r²SCAN+rVV10's changes of energy in a larger supercell of 114 atoms at four k-points", "program": "Our DFT code, after the semilocal runs in VASP 6.6.1, with our own scripts for the search, the relaxations and the size correction", "known_error": "As it's run here, against 9 measured levels of interstitials (all in Si or Ge), this method was 0.13 eV off on average, or 12% of the gap (28% at worst), where guessing mid-gap is 26% off. Any that it didn't find in the gap (2) count as at its edge. That missed our pass mark, since it lacked over a fifth of the levels. It gave no value for 1 more. The tests of the method as it's run here weren't blind: the calculation, and our rules for which values count, were refined after results on those cases had been seen, though nothing was fitted to them."}, "values": {"host_band_gap_eV": 1.59, "stable_charges": [2, 1, 0], "further_charges_may_be_stable": true, "transition_levels": [{"charges": "+2/+1", "above_valence_band_eV": 0.29, "below_conduction_band_eV": 1.3}, {"charges": "+1/0", "rests_on": "a hydrogen-like model with r²SCAN's band mass", "above_valence_band_eV": 1.51, "below_conduction_band_eV": 0.08, "kind": "shallow donor"}], "capture_of_a_carrier": {"check_of_the_relaxation_energy": {"method": "r²SCAN+rVV10 in VASP, on its own structures, corrected for each cell's size", "in_the_first_supercell_at_one_k_point_eV": 0.02, "in_114_atoms_with_four_k_points_eV": 0.03}, "charge_before": 2, "captures": "electron", "zero_phonon_line_eV": 1.3, "relaxation_energy_eV": 0.03, "mean_phonon_energy_meV": null, "huang_rhys_factor": null, "classical_barrier_to_nonradiative_capture_eV": null, "emission_peak_if_radiative_eV": 1.27, "emission_width_at_300_K_eV": 0.09}}}, "DD-RSH-CAM": {"method": {"name": "DD-RSH-CAM supercell at one k-point, with the atoms relaxed from where r²SCAN+rVV10 left them after a search in PBEsol, and corrected for its size, with r²SCAN+rVV10's changes of energy in a larger supercell of 114 atoms at four k-points", "program": "Our DFT code, after the semilocal runs in VASP 6.6.1, with our own scripts for the search, the relaxations and the size correction", "known_error": "As it's run here, against 9 measured levels of interstitials (all in Si or Ge), this method was 0.23 eV off on average, or 20% of the gap (54% at worst), and mostly too high, where guessing mid-gap is 26% off. Any that it didn't find in the gap (2) count as at its edge. That missed our pass mark, since it lacked over a fifth of the levels. It gave no value for 1 more. The tests of the method as it's run here weren't blind: the calculation, and our rules for which values count, were refined after results on those cases had been seen, though nothing was fitted to them."}, "values": {"host_band_gap_eV": 1.62, "stable_charges": [2, 1, 0], "further_charges_may_be_stable": true, "transition_levels": [{"charges": "+2/+1", "above_valence_band_eV": 0.27, "below_conduction_band_eV": 1.35}, {"charges": "+1/0", "rests_on": "a hydrogen-like model with r²SCAN's band mass", "above_valence_band_eV": 1.54, "below_conduction_band_eV": 0.08, "kind": "shallow donor"}], "capture_of_a_carrier": {"check_of_the_relaxation_energy": {"method": "r²SCAN+rVV10 in VASP, on its own structures, corrected for each cell's size", "in_the_first_supercell_at_one_k_point_eV": 0.02, "in_114_atoms_with_four_k_points_eV": 0.03}, "charge_before": 2, "captures": "electron", "zero_phonon_line_eV": 1.35, "relaxation_energy_eV": 0.04, "mean_phonon_energy_meV": null, "huang_rhys_factor": null, "classical_barrier_to_nonradiative_capture_eV": null, "emission_peak_if_radiative_eV": 1.31, "emission_width_at_300_K_eV": 0.11}}}}, "agreement": "The functionals r²SCAN+rVV10, HSE06 and DD-RSH-CAM agree that this defect can turn positive (a donor level), and that it is stable at a charge of +2, +1 and 0. A level counts here however deep it is, and needn't dope the crystal. Further charges may be stable in each. Of the levels that can be compared, (+2/+1) differs most: r²SCAN+rVV10, HSE06 and DD-RSH-CAM put it 22%, 18% and 17% of the way up their gaps, and differ by 5% of the gap. These results aren't independent: the hybrids start from r²SCAN+rVV10's structures and spins, or from each other's, and try no other charge, and r²SCAN+rVV10 takes HSE06's band edges.", "formation_energy_from_the_elements_in_mid_gap": {"about": "The guest comes from its element at 0 K, and any atom that it replaces returns to its own, so no compound limits their chemical potentials. The Fermi level is in the middle of HSE06's gap, and each method has its own lowest charge there. The elements have r²SCAN's structures and magnetic orders in each method, but for weak moments and moves worth under 0.05 eV, and any change that r²SCAN found in a larger supercell is added in each. Unless it's noted otherwise, the r²SCAN and rev-vdW-DF2 values are VASP's, shifted by our DFT code's difference from it on single points in r²SCAN. The HSE06 value comes from the same code and supercells as its levels, with no dispersion forces. The rev-vdW-DF2 value comes from single points in VASP on r²SCAN's structures and spins, at each charge within 0.5 eV of the lowest in r²SCAN. HSE06's and rev-vdW-DF2's formation energies haven't been checked against measurements.", "r²SCAN+rVV10": {"program": "VASP, shifted towards our DFT code", "charge": 1, "energy_eV": 2.11}, "HSE06": {"program": "our DFT code", "charge": 1, "energy_eV": 2.38, "by_charge_with_fermi_level_at_valence_band_top_eV": {"+2": 1.3, "+1": 1.58}}, "rev-vdW-DF2": {"program": "VASP, shifted towards our DFT code", "charge": 1, "energy_eV": 1.86}, "agreement": {"on_the_sign": "they agree", "spread_eV": 0.52, "spread_as_percent_of_the_mean_size": 25}}, "explaining_quantities": {"about": "These are for the first supercell, and the charges that came out stable, except those whose energy is only an estimate. Each functional relaxes from the last one's structure, and stops once it's predicted to gain under 8 meV more (16 in r²SCAN, after its first step), so distances may be a few hundredths of an Å off its own minimum, or still the last one's. One k-point can split bonds that should be equal, by as much as 6% for a soft centre in a narrow gap, and so a splitting of that size doesn't show a real distortion. A guest's move off its site may be false too. Orbitals are Kohn–Sham ones at the supercell's one k-point, which misses the band edges, and count from that functional's own valence-band top with no correction for the cell's charge, so they aren't transition levels. The nearest atoms needn't all be bonded.", "host_band_edges_on_r²SCAN+rVV10's_structure_with_the_mean_potentials_aligned": {"r²SCAN+rVV10": {"valence_band_top_eV": 0.0, "conduction_band_bottom_eV": 1.15}, "HSE06": {"valence_band_top_eV": -0.25, "conduction_band_bottom_eV": 1.33}}, "host_static_permittivity_in_r²SCAN_principal_values": [5.4, 13.3, 13.3], "r²SCAN+rVV10": {"moments_and_shares": "within VASP's atomic spheres", "by_charge": {"+2": {"no_atom_moved_in_this_functional": true, "nearest_atoms_Å": {"S": [2.42, 2.43, 2.43, 2.43, 2.43, 2.44]}, "largest_move_of_a_host_atom_Å": 0.04, "the_cell's_moment_μB": 1, "moment_on_the_guest_μB": 0.13, "highest_filled_orbital": {"eV": 0.35, "percent_on_the_guest": 13}, "lowest_empty_orbital": {"eV": 0.6, "percent_on_the_guest": 12}}, "+1": {"nearest_atoms_Å": {"S": [2.44, 2.45, 2.45, 2.45, 2.46, 2.47]}, "largest_move_of_a_host_atom_Å": 0.08, "the_cell's_moment_μB": 0, "highest_filled_orbital": {"eV": 0.47, "percent_on_the_guest": 13}, "lowest_empty_orbital": {"eV": 1.41, "percent_on_the_guest": 2}}}}, "HSE06": {"moments_and_shares": "Hirshfeld's and Voronoi's, in our DFT code", "by_charge": {"+2": {"no_atom_moved_in_this_functional": true, "nearest_atoms_Å": {"S": [2.43, 2.43, 2.44, 2.44, 2.44, 2.45]}, "largest_move_of_a_host_atom_Å": 0.04, "the_cell's_moment_μB": 1, "moment_on_the_guest_μB": 0.17, "highest_filled_orbital": {"eV": 0.39, "percent_on_the_guest": 18}, "lowest_empty_orbital": {"eV": 0.92, "percent_on_the_guest": 17}}, "+1": {"nearest_atoms_Å": {"S": [2.45, 2.45, 2.46, 2.46, 2.47, 2.47]}, "largest_move_of_a_host_atom_Å": 0.08, "the_cell's_moment_μB": 0, "highest_filled_orbital": {"eV": 0.53, "percent_on_the_guest": 18}, "lowest_empty_orbital": {"eV": 1.82, "percent_on_the_guest": 6}}}}, "DD-RSH-CAM": {"moments_and_shares": "Hirshfeld's and Voronoi's, in our DFT code", "by_charge": {"+2": {"nearest_atoms_Å": {"S": [2.42, 2.43, 2.43, 2.43, 2.43, 2.44]}, "largest_move_of_a_host_atom_Å": 0.04, "the_cell's_moment_μB": 1, "moment_on_the_guest_μB": 0.16, "highest_filled_orbital": {"eV": 0.36, "percent_on_the_guest": 17}, "lowest_empty_orbital": {"eV": 0.96, "percent_on_the_guest": 16}}, "+1": {"no_atom_moved_in_this_functional": true, "nearest_atoms_Å": {"S": [2.45, 2.45, 2.46, 2.46, 2.47, 2.47]}, "largest_move_of_a_host_atom_Å": 0.08, "the_cell's_moment_μB": 0, "highest_filled_orbital": {"eV": 0.47, "percent_on_the_guest": 18}, "lowest_empty_orbital": {"eV": 1.88, "percent_on_the_guest": 6}}}}}, "structure": {"host": {"relaxed_in": "r²SCAN+rVV10", "relaxed_by": "our DFT code", "cell": {"a": 3.17, "c": 12.494}, "sites": [["W", "2c", "1/3", "2/3", 0.25], ["S", "4f", "1/3", "2/3", 0.6249]], "starting_structure": "a measured one from the Crystallography Open Database"}, "defect_in_r²SCAN+rVV10": {"supercell_vectors_Å": [[9.511, 0.0, 0.0], [4.756, 8.237, 0.0], [0.0, 0.0, 12.494]], "the_16_nearest_atoms_from_the_guest_by_charge_Å": {"+2": [["S", -0.01, 1.82, -1.6], ["S", 1.57, -0.92, -1.6], ["S", 0.0, -1.83, 1.6], ["S", -1.59, 0.91, 1.6], ["S", 1.58, 0.91, 1.61], ["S", -1.6, -0.92, -1.61], ["W", 1.59, 0.92, -3.17], ["W", -0.01, 1.83, 3.17], ["W", 1.59, -0.93, 3.17], ["W", 0.0, -1.84, -3.17], ["W", -1.6, 0.92, -3.17], ["W", -1.6, -0.93, 3.17], ["S", 3.17, 1.83, -1.6], ["S", 3.17, -1.84, 1.6], ["S", 0.0, 3.67, 1.6], ["S", -3.18, -1.84, 1.6]], "+1": [["S", 0.0, -1.83, 1.62], ["S", 0.01, 1.83, -1.62], ["S", -1.59, 0.93, 1.62], ["S", 1.6, -0.92, -1.62], ["S", -1.6, -0.92, -1.63], ["S", 1.61, 0.93, 1.62], ["W", 1.59, -0.91, 3.18], ["W", -1.59, -0.91, 3.19], ["W", -1.59, 0.92, -3.19], ["W", 0.0, 1.84, 3.18], ["W", 0.0, -1.84, -3.19], ["W", 1.6, 0.92, -3.19], ["S", -3.17, -1.83, 1.62], ["S", -3.17, 1.83, -1.62], ["S", 3.18, -1.83, 1.62], ["S", 0.0, -3.67, -1.62]]}}}, "notes": {"on all the methods": ["Charges from +3 to +1 were calculated, in a supercell of 54 atoms whose images lie 9.5 Å apart. There, at one mean-value k-point, away from Γ, VASP relaxed 38 defect structures with PBEsol, and then, with r²SCAN+rVV10, the best at each charge that the defect held. A relaxation stops, often at its first step in the second functional, once it is predicted to gain under 4 meV more in the first or 8 meV in the second (16 after its first step), and that gain is counted. One that runs out of steps may have up to 50 meV left. The size correction (after Kumagai and Oba) uses a static permittivity of 5.4 to 13.3 by axis. That correction takes the crystal as uniform, and served for the search's comparisons of sites, structures and spins in PBEsol and r²SCAN+rVV10, and for relaxation energies. For the formation energies and levels it was then replaced, in each functional and supercell, by a like correction for a Gaussian charge in a stack of dielectric slabs, one for each layer, with 0.8 Å of vacuum between them and the same overall permittivities. That includes a dipole across the nearest gap between layers, whose size was matched to the far atoms' potentials. None of the tests against measurements used the slabs. Of the structures in PBEsol, 28 began from random places, at charges of +3, +2 and +1. Where PBEsol left other forms near the best there, the lowest few were relaxed in r²SCAN+rVV10 too. That stage found no clearly lower state that is counted.", "Only its likeliest places and some random ones were calculated, so a lower one may have been missed.", "A guest that takes a host atom's site, and leaves that atom between the others, can count as this defect too, but the search often misses such forms. The values aren't compared with those of the two as separate defects, which may cost less.", "Only the nearest neighbours are listed, so longer bonds may be left out.", "Every value leaves out spin–orbit coupling, which in r²SCAN+rVV10 narrows the host's gap by 0.05 eV (4%).", "The host was relaxed with its symmetry kept. On a coarser k-mesh that both codes took, VASP's gap with the supercell's PAW files differs from our DFT code's in HSE06 by +0.033 eV (+2.1%), and in DD-RSH-CAM by +0.042 eV (+2.6%). The conduction-band bottom is set by our DFT code's gap, so depths below it from VASP's cells would change by as much against VASP's own.", "DD-RSH-CAM's share of exact exchange comes from the electronic permittivity in r²SCAN, and wasn't made self-consistent. Fitted to the screening in the random-phase approximation on r²SCAN's bands, its inverse range is 1.40 Å⁻¹.", "The search can still miss a lower structure. In 91 settled defects of a random sample, twelve further random starting structures at each charge that they held lowered the least energy at some Fermi level by over 0.1 eV in 11, in r²SCAN's first supercell. The median of those falls was 0.4 eV (17% of the gap), and the largest 1.9 eV. Counting unstable charges too, 27 of 424 states fell by over 0.1 eV. This record's values include no such further random structures.", "To scale any error here, 0.1 eV is 6.3% of this crystal's gap in HSE06. The tests and other runs of ours that the methods' notes cite mostly used earlier builds of the programs."], "on r²SCAN+rVV10": ["Aligned by the mean electrostatic potential, HSE06's valence-band top lies 0.25 eV below r²SCAN+rVV10's, and its conduction-band bottom 0.19 eV above r²SCAN+rVV10's, whose gap is 1.15 eV with the supercell's settings. Unless it is said below, a deep level stays put while those edges move, so its depth changes by that edge's shift.", "With r²SCAN+rVV10, VASP also relaxed the states that are stable or nearly so in a larger supercell, of 114 atoms whose images lie 13.8 Å apart, and corrected them likewise. That changed their energies by +0.06 eV at +3, −0.03 eV at +2 and −0.10 eV at +1. In that cell they and the perfect crystal were last relaxed with four k-points in place of one, which by itself changed their energies by up to 0.01 eV. The results include those changes, while the structures and the relaxation that follows a capture are the first cell's. Any other charge takes the change of the nearest one that was repeated. Counting from the valence-band top, the first cell alone gave (+3/+2) at 0.03 eV; (+2/+1) at 0.41 eV; (+1/0) shallow, about 0.076 eV from the conduction-band bottom by a hydrogen-like model.", "The level (+1/0) is shallow: no supercell had that charge, and a hydrogen-like model with a calculated band mass of 0.54 free-electron masses binds it by roughly 0.076 eV.", "At a charge of +2, with one unpaired electron and 79% of the atoms' spin on one Al and six W, it has 6 S at 2.43 Å. At a charge of +1, it has 6 S at 2.44 to 2.47 Å.", "From its element at 0 K, whatever else that would form, it costs 1.09 eV less.", "At a charge of +2 the defect can capture an electron from the conduction-band bottom, which frees 1.23 eV. The atoms then move, by 2.0 amu^½ Å in mass-weighted distance, and give 0.02 eV to phonons, so the emission peaks at 1.21 eV. They relax too little within the cell for the phonons' energy to be told from noise, but by a classical estimate the band is 0.08 eV wide at half its height at 300 K. As it came, that energy is 32 meV, for a Huang–Rhys factor of 0.8, which is only for information. The two states' parabolas cross 15.1 eV up, which is the classical barrier to capture without light. Any error in HSE06's gap passes into these energies. With so little relaxation the barrier can't be told from noise either. In our tests of an earlier version of this method in GaN, emission peaks were 0.15 to 0.9 eV too low, or 4 to 26% of its gap.", "Each layer's mean position in its plane was held, since in a supercell one defect can make whole layers slide, as it couldn't in a large crystal. No run was made at a charge of 0, so a deeper state there isn't ruled out. No run was made at a negative charge, since the search stops where PBEsol shows no level of the defect's own for more electrons, so such a state isn't ruled out.", "The size correction reaches 2.0 eV in the first supercell, so the energy at a charge of +3 is less sure.", "The chemical potentials rest on energies at 0 K in r²SCAN+rVV10, by our DFT code, of the elements, the host and any competing phases, each relaxed within its symmetry and searched for lower magnetic states in small cells. Those phases were picked from lists of known and predicted crystals by earlier calculations and learned potentials' estimates, so one may have been missed. Unmeasured cells that seem to be only the host with a little of the guest weren't counted."], "on HSE06": ["Our DFT code then relaxed the perfect cell and three of the defect's structures in HSE06, on the same lattice but without dispersion forces. The perfect cell's atoms moved by up to 0.01 Å, which gained 0.04 eV, and the defect's structures were given the same moves beforehand. The valence-band top and the gap of 1.59 eV are HSE06's by our DFT code for the crystal's own cell, whose atoms were relaxed likewise, but on a k-mesh and with its symmetry kept. That widened the gap by 0.01 eV.", "At each structure's end our DFT code searched for a lower electronic state, with the net spin free. The atoms were held in that search, so it can miss a state that is lower only once they have moved. For the states that count it found none more than 0.03 eV lower.", "With r²SCAN+rVV10, VASP also relaxed the states that are stable or nearly so in a larger supercell, of 114 atoms whose images lie 13.8 Å apart, and corrected them likewise. That changed their energies by +0.06 eV at +3, −0.03 eV at +2 and −0.10 eV at +1. In that cell they and the perfect crystal were last relaxed with four k-points in place of one, which by itself changed their energies by up to 0.01 eV. HSE06 wasn't run in that cell, and its energies at those charges are given the same changes. Any other charge takes the change of the nearest one that was repeated.", "As the Fermi level rises through the gap, the defect's charge goes from +2 to +1, then 0. (+2/+1) lies 0.29 eV above the valence-band top and 1.30 eV below the conduction-band bottom. (+1/0) is shallow: no supercell had that charge, and a hydrogen-like model with a calculated band mass of 0.54 free-electron masses binds it by roughly 0.076 eV. No negative state was found to be stable in the gap.", "Counting from the valence-band top, the study from r²SCAN+rVV10's energies, in HSE06's gap of 1.58 eV on r²SCAN's structure, has (+2/+1) at 0.35 eV; (+1/0) shallow, about 0.076 eV from the conduction-band bottom by a hydrogen-like model.", "At a charge of +2, with one unpaired electron and 50% of the atoms' spin on one Al and four W, it has 6 S at 2.44 Å. At a charge of +1, it has 6 S at 2.46 Å.", "The defect's own relaxation in HSE06 gained 0.01 eV at +3, 0.00 eV at +2 and 0.00 eV at +1.", "At a charge of +2 the defect can capture an electron from the conduction-band bottom, which frees 1.30 eV. The atoms then move, by 1.9 amu^½ Å in mass-weighted distance, and give 0.03 eV to phonons, so the emission peaks at 1.27 eV. They relax too little within the cell for the phonons' energy to be told from noise, but by a classical estimate the band is 0.09 eV wide at half its height at 300 K. As it came, that energy is 25 meV, for a Huang–Rhys factor of 1.2, which is only for information. The two states' parabolas cross 13.8 eV up, which is the classical barrier to capture without light. Any error in HSE06's gap passes into these energies. With so little relaxation the barrier can't be told from noise either. This hybrid's light, as it's calculated here, wasn't checked against measurement.", "Each layer's mean position in its plane was held, since in a supercell one defect can make whole layers slide, as it couldn't in a large crystal. No run was made at a charge of 0, so a deeper state there isn't ruled out. No run was made at a negative charge, since the search stops where PBEsol shows no level of the defect's own for more electrons, so such a state isn't ruled out. That near the valence-band top, and at so high a charge, (+2/+1) may not lie in the gap at all, given the error of the correction for the cell's size.", "A shallow level's depth isn't the hybrid's own, since the model takes the mass and permittivity that the study in r²SCAN used."], "on DD-RSH-CAM": ["Our DFT code then relaxed the perfect cell and three of the defect's structures in DD-RSH-CAM, on the same lattice but without dispersion forces. The perfect cell's atoms moved by up to 0.01 Å, which gained 0.03 eV, and the defect's structures were given the same moves beforehand. The valence-band top and the gap of 1.62 eV are DD-RSH-CAM's by our DFT code for the crystal's own cell, whose atoms were relaxed likewise, but on a k-mesh and with its symmetry kept. That widened the gap by 0.01 eV. DD-RSH-CAM's share of exact exchange falls from 100% at short range to 9% at long range, which is the inverse of the crystal's electronic permittivity, and is half way between at 0.3 Å. Where a band edge is made of d levels whose shell isn't full, DD-RSH-CAM's gap can be far too wide: by 1 to 3 eV in the monoxides from MnO to NiO (Liu et al., 2020, J. Phys.: Condens. Matter 32, 015502). In our tests it is 0.7 eV too wide in TiO₂, whose shell is empty, and in LiCoO₂, whose cobalt has no moment, it is 6.5 eV where HSE06 gives 4.2.", "At each structure's end our DFT code searched for a lower electronic state, with the net spin free. The atoms were held in that search, so it can miss a state that is lower only once they have moved. For the states that count it found none more than 0.03 eV lower.", "With r²SCAN+rVV10, VASP also relaxed the states that are stable or nearly so in a larger supercell, of 114 atoms whose images lie 13.8 Å apart, and corrected them likewise. That changed their energies by +0.06 eV at +3, −0.03 eV at +2 and −0.10 eV at +1. In that cell they and the perfect crystal were last relaxed with four k-points in place of one, which by itself changed their energies by up to 0.01 eV. DD-RSH-CAM wasn't run in that cell, and its energies at those charges are given the same changes. Any other charge takes the change of the nearest one that was repeated.", "As the Fermi level rises through the gap, the defect's charge goes from +2 to +1, then 0. (+2/+1) lies 0.27 eV above the valence-band top and 1.35 eV below the conduction-band bottom. (+1/0) is shallow: no supercell had that charge, and a hydrogen-like model with a calculated band mass of 0.54 free-electron masses binds it by roughly 0.076 eV. No negative state was found to be stable in the gap.", "Counting from the valence-band top, the study from r²SCAN+rVV10's energies, in HSE06's gap of 1.6 eV, has (+2/+1) at 0.35 eV; (+1/0) shallow, about 0.076 eV from the conduction-band bottom by a hydrogen-like model. That puts (+2/+1) 1.23 eV below HSE06's conduction-band bottom.", "At a charge of +2, with one unpaired electron and 49% of the atoms' spin on one Al and four W, it has 6 S at 2.43 Å. At a charge of +1, it has 6 S at 2.45 to 2.47 Å.", "The defect's own relaxation in DD-RSH-CAM gained 0.01 eV at +3, 0.01 eV at +2 and 0.00 eV at +1.", "At a charge of +2 the defect can capture an electron from the conduction-band bottom, which frees 1.35 eV. The atoms then move, by 2.2 amu^½ Å in mass-weighted distance, and give 0.04 eV to phonons, so the emission peaks at 1.31 eV. They relax too little within the cell for the phonons' energy to be told from noise, but by a classical estimate the band is 0.11 eV wide at half its height at 300 K. As it came, that energy is 25 meV, for a Huang–Rhys factor of 1.6, which is only for information. The two states' parabolas cross 10.7 eV up, which is the classical barrier to capture without light. Any error in DD-RSH-CAM's gap passes into these energies. With so little relaxation the barrier can't be told from noise either. This hybrid's light, as it's calculated here, wasn't checked against measurement.", "Each layer's mean position in its plane was held, since in a supercell one defect can make whole layers slide, as it couldn't in a large crystal. No run was made at a charge of 0, so a deeper state there isn't ruled out. No run was made at a negative charge, since the search stops where PBEsol shows no level of the defect's own for more electrons, so such a state isn't ruled out. That near the valence-band top, and at so high a charge, (+2/+1) may not lie in the gap at all, given the error of the correction for the cell's size.", "A shallow level's depth isn't the hybrid's own, since the model takes the mass and permittivity that the study in r²SCAN used."]}, "run_times": ["HSE06 single point, with a search for lower states, in our DFT code, 2 runs (54 to 55 atoms): 12 to 15 s each on one H200.", "HSE06 relaxation, with a search for lower states, in our DFT code, 4 runs (54 to 55 atoms): 11 to 24 s each on one H200.", "HSE06 band edges of the host in our DFT code (6 atoms): 5 s on 16 vCPUs (AMD EPYC).", "HSE06 relaxation of the host's own cell in our DFT code (6 atoms): 15 s on 8 vCPUs (AMD EPYC).", "HSE06 band edges of the host in our DFT code (6 atoms): 19 s on 8 vCPUs (AMD EPYC).", "DD-RSH-CAM single point, with a search for lower states, in our DFT code, 2 runs (54 to 55 atoms): 11 to 42 s each on one H200.", "DD-RSH-CAM relaxation, with a search for lower states, in our DFT code, 4 runs (54 to 55 atoms): 20 to 29 s each on one H200.", "DD-RSH-CAM band edges of the host in our DFT code (6 atoms): 8 s on 16 vCPUs (AMD EPYC).", "DD-RSH-CAM relaxation of the host's own cell in our DFT code (6 atoms): 13 s on 8 vCPUs (AMD EPYC).", "DD-RSH-CAM band edges of the host in our DFT code (6 atoms): 12 s on 8 vCPUs (AMD EPYC).", "HSE06 single point of a reference in our DFT code (1 atoms): 9 s on 8 vCPUs (AMD EPYC).", "r²SCAN+rVV10 single point, with a search for lower states, in our DFT code, 3 runs (54 to 55 atoms): 33 to 96 s each on 8 vCPUs (Intel Xeon).", "r²SCAN+rVV10 single point of a reference in our DFT code (1 atoms): 3 s on 8 vCPUs (AMD EPYC).", "G₀W₀ of the host in our DFT code (6 atoms): 26 s on 16 vCPUs (Intel Xeon).", "G₀W₀ of a doped supercell in our DFT code (55 atoms): 37 s on 16 vCPUs (AMD EPYC)."]}